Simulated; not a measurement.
{"formula": "RbAgRuF6", "space_group": "P312", "property": "magnetic ordering temperature, exchange couplings and magnons", "method": {"name": "r²SCAN fit to collinear orders' energies, with a classical Monte Carlo", "program": "The DFT code and UppASD 6.0.2", "known_error": "On insulators in our tests, it came within a quarter of the measured ordering temperature for 8 of 17, and was mostly too high."}, "notes": ["These values belong to the calculated collinear order, which may well not be the real one, and another order would have others.", "The couplings are from the energies of collinear orders, with the relaxed crystal held. 14 runs were made, in cells of up to 36 atoms. The k-meshes have 32 to 75 points.", "The model leaves out anisotropy, which can hold a collinear order against a small gain.", "The Curie–Weiss temperature is much rougher than an ordering temperature, and can have the wrong sign where couplings compete.", "A coupling's neighbours are the number of such pairs that an atom of its first site has, on average.", "With the same couplings, quantum spins S would have mean-field and Curie–Weiss temperatures (S + 1)/S times as large as these classical ones.", "The remaining notes are on the crystal's structure and ground state.", "r²SCAN can choose the wrong magnetic order, or give one to a crystal that really has none."], "caution": "Some of these results are doubtful; see the notes after them.", "structure": {"cell": {"a": 6.038, "c": 5.45}, "sites": [["Rb", "1a", 0, 0, 0], ["Ag", "1d", "1/3", "2/3", 0.5], ["Ru", "1f", "2/3", "1/3", 0.5], ["F", "6l", 0.4031, 0.0615, 0.6933]], "relaxed_in": "r²SCAN", "starting_structure": "a calculated one from the Alexandria database"}, "values": {"curie_temperature_K": null, "mean_field_temperature_K": null, "curie_weiss_temperature_K": 0.25, "model_keeps_the_order": false, "magnon_bandwidth_meV": null, "mean_spins_with_what_they_induce_μB": {"Ru": 2.0}, "chief_couplings": [{"pair": "Ru–Ru", "distance_Å": 5.45, "neighbours": 2, "J_meV": -0.02}, {"pair": "Ru–Ru", "distance_Å": 6.04, "neighbours": 6, "J_meV": 0.02}, {"pair": "Ru–Ru", "distance_Å": 8.13, "neighbours": 12, "J_meV": 0.0}]}, "ground_state": {"method": "r²SCAN", "program": "dft", "energy_above_hull_meV_per_atom": 33, "magnetic_order": "ferromagnetic", "kind_of_order_is_decided_in_this_method": false}, "notes_on_the_results": {"notes": ["They are fitted to E = −Σ J e·e over pairs of unit vectors, so a positive J favours parallel spins. There are 4 couplings, out to 8.1 Å, which take in those of longer bonds. The fit misses the energies by 0.00 meV per spin, where those energies span 0.16 meV per spin. One of the orders lies 0.08 meV per spin below the calculated order.", "All of one atom's couplings add up to: Ru +0.06 meV.", "Cooled in UppASD, the model ends in another collinear order, 0.08 meV per spin below this order. That gain is 71.8% of the cooled state's energy. In that state the Ru–Ru pairs at 5.45 Å that are parallel in this order have a mean cosine of −1.00, and the Ru–Ru pairs at 8.13 Å that are parallel in this order have a mean cosine of −1.00.", "In a classical Monte Carlo (UppASD) the cooled state orders at 0.69 K, against 0.87 K in mean field. Since that state isn't the collinear order that was calculated, neither of its temperatures is given as a value.", "The remaining notes are on the crystal's structure and ground state.", "The magnetic order is undecided, since the lowest states are too close to rank with confidence.", "Without a U, the gap in r²SCAN of a compound with moments on an open d shell can be several times too narrow.", "The ground state leaves out spin–orbit coupling, which is strong on Ru, and can change or remove the moments, and with them the order and any gap."]}, "run_times": {"this_property": ["r²SCAN single point, 2 runs (18 atoms, 75 k-points, spin-polarised): 50 to 61 s each on 4 vCPUs (Intel Xeon).", "r²SCAN single point, 12 runs (spin-polarised): from 26 s (18 atoms, 60 k-points) to 1.9 min (36 atoms, 36 k-points) on 16 vCPUs (Intel Xeon), summing to 11 min.", "UppASD, classical Heisenberg Monte Carlo temperature scan with the model's ground state (1 spin and 10 couplings per cell, supercells of some thousands of spins): 24 s on 16 vCPUs (Intel Xeon).", "Together these used 3.2 vCPU-hours."]}}